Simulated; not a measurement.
{"formula": "CsSmMnBr6", "space_group": "P312", "property": "effective masses", "method": {"name": "r²SCAN+U+rVV10 without spin–orbit coupling or phonons, as the bare bands' conductivity masses, averaged over each edge's carriers at 300 K", "program": "Our DFT code and BoltzTraP2 26.3.1"}, "notes": ["A carrier's mass is the harmonic mean over directions.", "The distance to the next band is the least at one k-point, among the states within 0.1 eV of the edge.", "A density-of-states mass is that of one band with both spins which would hold as many carriers.", "Real 4f levels, which are left out, can lie within the gap, and then take the place of a band edge.", "The moments are held in their order, which a real crystal may have lost at 300 K. Another order, even of nearly the same energy, can halve or double a heavy mass.", "These masses can depend strongly on the U, and with the same U two codes differed by a quarter in one of our tests. Real carriers in such a crystal may hop as small polarons, which are left out.", "Coordinates of k are in the reciprocal axes of the conventional cell.", "The remaining notes are on the crystal's structure and ground state.", "Sm is calculated as trivalent, with its 4f electrons held in the core, so their moment and levels are left out. Its PAW file is pslibrary's, regenerated with an added f projector that was set by agreement with VASP.", "Sm's empty 4f level may really lie below the conduction band, and narrow the gap.", "In our tests on five chlorides and bromides, the gap in r²SCAN with a U was up to 1.5 eV too narrow.", "r²SCAN+U+rVV10 can choose the wrong magnetic order, or give one to a crystal that really has none."], "caution": "Some of these results are doubtful; see the notes after them.", "structure": {"cell": {"a": 7.162, "c": 7.947}, "sites": [["Cs", "1a", 0, 0, 0], ["Sm", "1d", "1/3", "2/3", 0.5], ["Mn", "1f", "2/3", "1/3", 0.5], ["Br", "6l", 0.3793, 0.0157, 0.2977]], "relaxed_in": "r²SCAN+U+rVV10 (U = 1.7 eV on Mn)", "starting_structure": "a calculated one from the Alexandria database"}, "values": {"electron_mass_mₑ": 1.3, "electron_masses_by_direction_mₑ": {"in the ab plane": 0.99, "along c": 3.6}, "electron_density_of_states_mass_mₑ": 0.77, "effective_density_of_conduction_states_at_300_K_per_cm3": 1.7e+19, "conduction_bottom_at": "Γ", "distance_to_the_next_conduction_band_of_its_spin_eV": 0.49, "distance_to_the_conduction_bottom_of_the_other_spin_eV": 0.12, "hole_mass_mₑ": 7.6, "hole_masses_by_direction_mₑ": {"in the ab plane": 6.8, "along c": 10}, "hole_density_of_states_mass_mₑ": 6.1, "effective_density_of_valence_states_at_300_K_per_cm3": 3.8e+20, "valence_top_at": "near k = (0, 0, 0.17)", "distance_to_the_next_valence_band_of_its_spin_eV": 0.0, "distance_to_the_valence_top_of_the_other_spin_eV": 0.62}, "ground_state": {"method": "r²SCAN+U+rVV10", "program": "our DFT code", "energy_above_hull_meV_per_atom": 62, "magnetic_order_without_4f_moments": "ferromagnetic", "kind_of_order_is_decided_in_this_method": false}, "notes_on_the_results": {"notes": ["The remaining notes are on the crystal's structure and ground state.", "The magnetic order is undecided, since the lowest states are too close to rank with confidence. The spins lie 7.2 Å or more apart and hardly couple, so they would be paramagnetic at all but the lowest temperatures.", "The gap depends on the order: in r²SCAN+U+rVV10 and on the same k-points, another state, with opposed spins and no net moment, has a gap that is 0.16 eV wider."], "on_the_method": {"known_error": "We have no test on magnets or on bands as narrow as its holes', whose masses depend strongly on the functional and the U, and whose real carriers often hop as small polarons."}}, "run_times": {"this_property": ["Our DFT code, r²SCAN+U+rVV10 single point with band energies, 6 runs (9 atoms, 192 k-points, spin-polarised): from 10 s (bands at 1 k-point) to 2.4 min (bands at 320 k-points) on 16 vCPUs (Intel Xeon), summing to 4.5 min.", "BoltzTraP2, band interpolation and Boltzmann transport (9 atoms, 7 bands, 224 irreducible k-points): 4 s on 4 vCPUs (Intel Xeon).", "Together these used 72 vCPU-minutes."]}}